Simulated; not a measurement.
{"formula": "YPdP", "space_group": "P6_3/mmc", "property": "Bader charges", "method": {"name": "r²SCAN, with Bader's analysis of the density", "program": "our DFT code", "known_error": "In our tests on over 100 crystals, our DFT code's and VASP's mean charges of an element differed by 0.01 e in the median, and by about 0.3 e at most, in perchlorates, where our DFT code's match a calculation with all the electrons."}, "notes": ["A Bader charge is not an oxidation state: in a salt it's usually smaller, and in an alloy it also counts how the atoms share the space.", "Our own script averages the atoms' charges, and gives any maximum of the density on a bond between two like atoms of a non-metal or metalloid to those atoms.", "Electrons between the atoms, as in an electride, count as an atom's unless the density has a maximum there."], "structure": {"cell": {"a": 4.147, "c": 15.138}, "sites": [["Y", "2a", 0, 0, 0], ["Y", "2b", 0, 0, 0.25], ["Pd", "4f", "1/3", "2/3", 0.131], ["P", "4f", "1/3", "2/3", 0.6196]], "relaxed_in": "r²SCAN", "starting_structure": "a calculated one from the Alexandria database"}, "values": {"mean_charges_e": {"Y": 1.84, "Pd": -0.76, "P": -1.07}, "mean_basin_volumes_Å3": {"Y": 14.7, "Pd": 20.4, "P": 21.3}}, "ground_state": {"method": "r²SCAN", "program": "our DFT code", "energy_above_hull_meV_per_atom": 0, "magnetic_order": "none"}, "run_times": {"this_property": ["Our DFT code, r²SCAN single point with Bader charges (12 atoms, 576 k-points): 30 s on 4 vCPUs (Intel Xeon)."]}}